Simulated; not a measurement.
{"formula": "SrCa4Te5", "space_group": "I4/mmm", "property": "dielectric response", "method": {"name": "r²SCAN perturbation theory for the field, and r²SCAN+rVV10 finite displacements for the vibrations, at 0 K", "program": "dft", "known_error": "In our tests against measurements, in r²SCAN, electronic permittivities of main-group and closed-shell compounds were typically 4% too high (65 crystals), and static ones under 20 were 4% off (85, mostly measured at room temperature)."}, "notes": ["The indices and the reflectance, at normal incidence, hold well below the gap and above the vibrations, and the polarisability is by Clausius and Mossotti's relation.", "Tensors have x along a and y in the plane of a and b, and a Born tensor is that of the atom at its site's listed position, with a row for each direction of the field. An element's sites are numbered in the structure's order.", "The listed frequencies are harmonic, at Γ and transverse, with each degenerate set given once. Stability away from Γ wasn't calculated.", "The values leave out spin–orbit coupling.", "The remaining notes are on the crystal's structure and ground state.", "The gap in r²SCAN+rVV10 is typically 20 to 30% too narrow, by our tests.", "With spin–orbit coupling a gap in r²SCAN+rVV10 is usually too narrow, so it needn't be nearer the real one than the gap without."], "structure": {"cell": {"a": 4.542, "c": 32.041}, "sites": [["Sr", "2a", 0, 0, 0], ["Ca", "4e", 0, 0, 0.2011], ["Ca", "4e", 0, 0, 0.3987], ["Te", "2b", 0, 0, 0.5], ["Te", "4e", 0, 0, 0.1026], ["Te", "4e", 0, 0, 0.2997]], "relaxed_in": "r²SCAN+rVV10", "starting_structure": "a calculated one from the Alexandria database"}, "values": {"static_permittivity": 11.3, "electronic_permittivity": 5.81, "ionic_permittivity": 5.5, "refractive_index": 2.41, "principal_refractive_indices": [2.411, 2.411, 2.411], "birefringence": 0.0, "reflectance_below_the_gap": 0.171, "electronic_polarisability_Å3_per_formula_unit": 48.6, "static_permittivity_tensor": [[11.4, 0, 0], [0, 11.4, 0], [0, 0, 11.2]], "electronic_permittivity_tensor": [[5.81, 0, 0], [0, 5.81, 0], [0, 0, 5.81]], "born_charges_e": [{"site": "Sr", "mean": 2.33, "tensor": [[2.32, 0, 0], [0, 2.32, 0], [0, 0, 2.35]]}, {"site": "Ca1", "mean": 2.35, "tensor": [[2.36, 0, 0], [0, 2.36, 0], [0, 0, 2.34]]}, {"site": "Ca2", "mean": 2.39, "tensor": [[2.39, 0, 0], [0, 2.39, 0], [0, 0, 2.4]]}, {"site": "Te1", "mean": -2.35, "tensor": [[-2.28, 0, 0], [0, -2.28, 0], [0, 0, -2.48]]}, {"site": "Te2", "mean": -2.37, "tensor": [[-2.4, 0, 0], [0, -2.4, 0], [0, 0, -2.31]]}, {"site": "Te3", "mean": -2.36, "tensor": [[-2.36, 0, 0], [0, -2.36, 0], [0, 0, -2.37]]}], "infrared_active_frequencies_cm-1": [36, 53, 84, 89, 138, 151, 153, 155, 156, 191], "permittivity_that_each_adds": [0.01, 0.02, 0.02, 0.11, 0.48, 3.4, 0.2, 0.08, 0.94, 0.24], "other_optical_frequencies_cm-1": [39, 56, 89, 98, 152, 154, 173, 195], "highest_polar_longitudinal_frequency_cm-1": 222}, "ground_state": {"method": "r²SCAN+rVV10", "program": "dft", "energy_above_hull_meV_per_atom": 11, "magnetic_order": "none"}, "notes_on_the_results": {"notes": ["Of the 5.50 that the ions add to the mean permittivity, 3.40 comes from the vibration at 151 cm⁻¹ (kinetic energy 75% Ca and 24% Te), 0.94 from that at 156 cm⁻¹ (85% Ca and 14% Te) and 0.48 from that at 138 cm⁻¹ (55% Sr and 43% Te). The lowest vibration that adds 0.1 or more is at 89 cm⁻¹ (72% Te and 24% Sr), and adds 0.11. The polar vibrations' mean frequency, weighted by what each adds and taken over inverse squares, is 149 cm⁻¹. That leaves out those under 89 cm⁻¹, which together add only 0.05.", "The lowest optical vibration's kinetic energy is 67% Te, 22% Sr and 11% Ca, and the highest one's 84% Ca and 16% Te.", "The structure's symmetry forbids piezoelectricity."]}, "run_times": {"this_property": ["r²SCAN+rVV10 finite-difference Γ-point phonons with their ground state (10 atoms, 49 k-points): 36 s on 16 vCPUs (AMD EPYC).", "r²SCAN DFPT permittivity and Born charges with their ground state (10 atoms, 49 k-points, further k-points of its own for the field's response): 31 s on 16 vCPUs (AMD EPYC).", "Together these used 18 vCPU-minutes."]}}